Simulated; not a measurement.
{"formula": "Ti2FeSi2", "space_group": "C2/m", "property": "surface energy and work function", "of": {"face": "(0 1 0)", "termination": "Ti2FeSi2, with Ti2FeSi2 at 1.88 Å beneath it as cut"}, "method": {"name": "r²SCAN on a slab", "program": "dft", "known_error": "In our r²SCAN tests on four faces of Fe and Ni, work functions were 0.25 to 1.0 eV too low, and Fe's mean surface energy matched measurement; other magnets' are untested."}, "notes": ["The slab was started in the crystal's magnetic order, and no other was tried at the face.", "The surface stress is rough: in our test on one face of a metal, it went from 0.8 to 1.9 N/m with the mesh and the thickness.", "The moments are sizes, for each element's outermost atoms, however deep those lie. Each is within a sphere whose radius is about 0.4 of its atom's shortest bond, so a change in that bond at the face changes the value by that alone.", "The cut breaks 27.0 Ti–Si (2.58 to 2.75 Å), 10.8 Ti–Fe (2.62 to 2.99 Å), 8.1 Ti–Ti (3.22 to 3.36 Å), 5.4 Fe–Si (2.21 Å) and 2.7 Fe–Fe (2.80 Å) bonds per nm², for the two new faces together.", "The slab is bare and stoichiometric. A learned potential (PET-OMat) chose its cut and starting positions, from which r²SCAN relaxed it. A reconstruction may have been missed, and no other thickness was tried.", "The remaining notes are on the crystal's structure and ground state.", "r²SCAN puts the magnetic metals Cr, Fe and Co too low in energy beside many of their compounds, so one that has been made can seem unstable, most of all where that element is among its competing phases.", "r²SCAN can give a metal moments that are too large, or that the real one lacks, and can choose the wrong order."], "values": {"surface_energy_J_per_m2": 2.39, "work_function_eV": 4.38, "tensile_surface_stress_averaged_over_directions_N_per_m": 0.7, "outer_atoms_move_out_from_slab_middle_A": {"Ti": {"least": -0.36, "greatest": -0.14}, "Fe": 0.15, "Si": {"least": -0.07, "greatest": 0.23}}, "moment_within_spheres_of_topmost_atoms_μB": {"Fe": 2.48}, "their_moment_within_spheres_in_the_crystal_μB": {"Fe": 1.06}}, "structure": {"cell": {"a": 9.352, "b": 3.768, "c": 8.957, "beta": 117.84}, "sites": [["Ti", "4i", 0.0073, 0, 0.3308], ["Ti", "4i", 0.1804, 0, 0.0972], ["Fe", "4i", 0.282, 0, 0.6273], ["Si", "4i", 0.3553, 0, 0.4191], ["Si", "4i", 0.4783, 0, 0.1222]], "relaxed_in": "r²SCAN", "starting_structure": "a calculated one from the Alexandria database", "slab": {"atoms": 120, "thickness_A": 11.3, "surface_cell": {"a": 9.35, "b": 15.87, "gamma": 86.4}}}, "ground_state": {"method": "r²SCAN", "program": "dft", "energy_above_hull_meV_per_atom": 60, "magnetic_order": "antiferromagnetic"}, "run_times": {"this_property": ["The learned potential PET-OMat, first guess at the structure, which DFT may not use (20 atoms): 12 s on 4 vCPUs (AMD EPYC).", "The learned potential PET-OMat, screening and relaxations of candidate slabs, 5 runs: from 12 s (at most 96 atoms) to 2.4 min (at most 96 atoms, 10 faces) on 16 vCPUs, summing to 6.0 min.", "r²SCAN relaxation in a fixed cell, 3 runs (spin-polarised, cell with vacuum): from 39 s (20 atoms, 100 k-points, 5 steps) to 10 min (120 atoms, 12 k-points, 6 steps) on 16 vCPUs, summing to 12 min.", "r²SCAN single point, 6 runs (spin-polarised): from 75 s (20 atoms, 1,125 k-points) to 14 min (20 atoms, 840 k-points) on 16 vCPUs, summing to 27 min.", "Together these used 12 vCPU-hours.", "These runs were for 3 cuts of its faces together."]}}